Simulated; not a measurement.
{"formula": "Sr5Rh2Ag2", "space_group": "Cmce", "property": "relaxed structure and formation energy", "method": {"name": "r²SCAN", "program": "dft", "known_error": "On alloys and other crystals with few anions or none in our tests, it missed measured formation enthalpies by 0.05 eV per atom and volumes by 1.5% on average. Its competing phases and elements may have used any of our builds. Put on one zero, their energies agreed within 0.13 meV per atom in nine of ten, but about one magnetic run in fifty ended in another state."}, "notes": ["A learned potential took the relaxation's first steps, and DFT finished it. No distortion of lower symmetry was looked for, except any that an order of spins or orbitals brings, so the crystal may be unstable against one.", "The hull is built from a list of measured and predicted phases of these elements, in the same method. Most of those were relaxed by a learned potential and then loosely by DFT, which in a few left the potential's cell as it was.", "In our tests the cohesive energies of 22 transition metals missed by 0.4 eV per atom on average, and a compound carries its elements' errors in proportion.", "The states at the Fermi level are averaged over about 0.1 eV.", "A label such as Sr1 counts that element's sites, in the structure's order.", "The formation energy is relative to fcc Sr (ferromagnetic in r²SCAN, unlike the real metal; the moments lower that metal by about 8 meV per Sr atom), fcc Rh and fcc Ag.", "Our list of phases has no other structure of this formula, so none was compared."], "values": {"formation_energy_eV_per_atom": -0.194, "energy_above_hull_meV_per_atom": 59, "cohesive_energy_eV_per_atom": 3.04, "band_gap_eV": 0.0, "states_at_fermi_level_per_eV_per_atom": 0.51, "unenhanced_sommerfeld_coefficient_mJ_per_K2_per_mol_of_atoms": 1.2, "density_g_per_cm3": 5.25, "volume_Å3_per_atom": 30.2, "magnetic_order": "none", "dimensions_of_bonding": 3, "is_polar": false, "nearest_neighbours_Å": {"Rh–Rh": 2.61, "Sr–Rh": 3.14, "Sr–Ag": 3.31}, "neighbours": {"Sr1": "4 Rh (2 at 3.28 and 2 at 3.29 Å), 2 Ag at 3.45 Å and 8 Sr (4 at 3.66 and 4 at 3.67 Å)", "Sr2": "3 Rh (1 at 3.14, 1 at 3.18 and 1 at 3.23 Å), 3 Ag (1 at 3.31 and 2 at 3.32 Å) and 2 Sr at 3.66 and 3.67 Å", "Rh": "1 Rh at 2.61 Å and 8 Sr at 3.14 to 3.29 Å", "Ag": "7 Sr (2 at 3.31, 4 at 3.32 and 1 at 3.45 Å)"}, "lowest_mixture_of_other_formulas": [{"formula": "Sr5Rh2Ag", "space_group": "I4/mcm", "share_of_atoms": 0.593, "formation_energy_eV_per_atom": -0.232, "structure_is_by_analogy": true}, {"formula": "SrAg", "space_group": "Pnma", "share_of_atoms": 0.296, "formation_energy_eV_per_atom": -0.289, "structure_is_from": "the Materials Project"}, {"formula": "SrRh2", "space_group": "Fd-3m", "share_of_atoms": 0.111, "formation_energy_eV_per_atom": -0.278, "structure_is_from": "the Materials Project"}], "energy_above_that_mixture_meV_per_atom": 59}, "structure": {"cell": {"a": 16.379, "b": 8.175, "c": 8.121}, "sites": [["Sr", "4a", 0, 0, 0], ["Sr", "16g", 0.1268, 0.1736, 0.3291], ["Rh", "8f", 0, 0.1144, 0.6122], ["Ag", "8d", 0.2109, 0, 0]], "relaxed_in": "r²SCAN", "before_relaxation": {"source": "a calculated one from the Alexandria database", "space_group": "Cmce", "cell": {"a": 16.473, "b": 8.23, "c": 8.157}, "sites": [["Sr", "4a", 0, 0, 0], ["Sr", "16g", 0.1266, 0.1732, 0.3299], ["Rh", "8f", 0, 0.1171, 0.6145], ["Ag", "8d", 0.2106, 0, 0]]}}, "notes_on_the_results": {"notes": ["No lower state came from starting with parallel or opposed spins. The first, coarse run had moments, which died in the relaxation."]}, "run_times": {"relaxation_and_ground_state": ["The learned potential PET-MAD, first guess at the structure, which DFT may not use (18 atoms): 16 s on 4 vCPUs (AMD EPYC).", "r²SCAN single point, 2 runs (18 atoms): 45 s (72 k-points, light settings) and 55 s (16 k-points, spin-polarised) on 4 vCPUs (Intel Xeon).", "r²SCAN single point, 10 runs: from 8 s (18 atoms, 108 k-points, light settings) to 7.1 min (36 atoms, 54 k-points, spin-polarised, light settings) on 16 vCPUs, summing to 11 min.", "r²SCAN relaxation, 2 runs (18 atoms, 90 k-points, spin-polarised, 4 steps): 37 to 75 s each on 16 vCPUs.", "r²SCAN single point with band energies (18 atoms, 90 k-points, bands at 81 k-points): 35 s on 16 vCPUs (Intel Xeon).", "Together these used 3.7 vCPU-hours."]}}